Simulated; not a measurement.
{"formula": "NiPd3Te8", "space_group": "C2/m", "property": "Bader charges", "method": {"name": "r²SCAN+rVV10, with Bader's analysis of the density", "program": "our DFT code", "known_error": "In our tests on over 100 crystals, our DFT code's and VASP's mean charges of an element differed by 0.01 e in the median, and by about 0.3 e at most, in perchlorates, where our DFT code's match a calculation with all the electrons."}, "notes": ["Sites are numbered by element in the order of the structure's list, and are given only where an element's atoms differ by 0.05 e or more.", "A Bader charge is not an oxidation state: in a salt it's usually smaller, and in an alloy it also counts how the atoms share the space.", "Our own script averages the atoms' charges, and gives any maximum of the density on a bond between two like atoms of a non-metal or metalloid to those atoms.", "Electrons between the atoms, as in an electride, count as an atom's unless the density has a maximum there.", "The values leave out spin–orbit coupling."], "structure": {"cell": {"a": 10.354, "b": 8.017, "c": 8.659, "beta": 126.72}, "sites": [["Ni", "2a", 0, 0, 0], ["Pd", "2b", 0, 0.5, 0], ["Pd", "4f", 0.25, 0.25, 0.5], ["Te", "4i", 0.0316, 0, 0.321], ["Te", "4i", 0.4675, 0, 0.6668], ["Te", "8j", 0.2096, 0.2412, 0.1603]], "relaxed_in": "r²SCAN+rVV10", "starting_structure": "a calculated one from the Alexandria database"}, "values": {"mean_charges_e": {"Ni": 0.1, "Pd": -0.17, "Te": 0.05}, "charges_of_unlike_sites_e": {"Te1": 0.02, "Te2": 0.09, "Te3": 0.05}, "mean_basin_volumes_Å3": {"Ni": 12.8, "Pd": 18.3, "Te": 27.6}}, "ground_state": {"method": "r²SCAN+rVV10", "program": "our DFT code", "energy_above_hull_meV_per_atom": 4, "magnetic_order": "none"}, "run_times": {"this_property": ["Our DFT code, r²SCAN+rVV10 single point with Bader charges (12 atoms, 288 k-points): 26 s on 16 vCPUs (AMD EPYC)."]}}